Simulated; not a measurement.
{"formula": "KBaMnCl5", "space_group": "C2/c", "property": "orbital make-up of the electronic states", "method": {"name": "r²SCAN+U+rVV10 (U = 1.7 eV on Mn), with Löwdin's projections of the states", "program": "our DFT code", "known_error": "In our tests on eleven compounds of Cr to Ni, VASP's U, which acts on other orbitals than our DFT code's, gave the d states 1 to 9 points more of the valence edge, in one made the lowest empty state another band's, and moved the d states' centre up by up to 0.4 eV and the anion's p down by up to 0.6 in the five where those were compared, while another choice of orbitals often changes a share by 10 to 60% of itself."}, "notes": ["Our DFT code projects the states on free atoms' orbitals, made orthogonal by Löwdin's method, and our own script averages over energy, so counts and shares are approximate.", "A shell's centre is the mean energy of the middle 80% of its filled states, over all its element's atoms, and its marks are the means around their 10% and 90% points. Its count includes its share of the bonds, so a formally empty shell has one too.", "Energies are from the valence-band top, and states are counted down to −12 eV, or −17 for K 3p, Ba 5p and Cl 3p. A shell may have gaps between its marks, so its centre is a mean and needn't be a level. Weight in a distant band can pull a mark far out, and the centre too.", "The U lowers the filled states of the shell that it acts on and raises the empty ones, so these figures depend on its size.", "The shares of the highest filled and the lowest empty state are means over any states that are degenerate with them. Those within 0.3 eV can differ, since a flatter band nearby can outweigh that state.", "The empty d shell of Ba is projected on for the shares, and not for the counts.", "The d shell of Ba is wide enough to take in part of the neighbours' states, so its weight in the filled states can be too high.", "These states are calculated without spin–orbit coupling, which would split Ba 5p.", "The remaining notes are on the crystal's structure and ground state.", "In our tests on five chlorides and bromides, the gap in r²SCAN with a U was up to 1.5 eV too narrow.", "r²SCAN+U+rVV10 can choose the wrong magnetic order, or give one to a crystal that really has none."], "caution": "Some of these results are doubtful; see the notes after them.", "structure": {"cell": {"a": 9.026, "b": 12.556, "c": 10.041, "beta": 108.9}, "sites": [["K", "4e", 0, 0.3641, 0.25], ["Ba", "4a", 0, 0, 0], ["Mn", "4e", 0, 0.6827, 0.25], ["Cl", "4e", 0, 0.123, 0.25], ["Cl", "8f", 0.1493, 0.2021, 0.6566], ["Cl", "8f", 0.1513, 0.43, 0.9353]], "relaxed_in": "r²SCAN+U+rVV10 (U = 1.7 eV on Mn)", "starting_structure": "a calculated one from the Alexandria database"}, "values": {"filled_shells": {"K 3p": {"electrons_per_atom": 6.0, "centre_eV": -11.69, "lower_mark_eV": -11.8, "upper_mark_eV": -11.6}, "Ba 5p": {"electrons_per_atom": 6.0, "centre_eV": -10.73, "lower_mark_eV": -11.3, "upper_mark_eV": -10.3}, "Mn 3d": {"electrons_per_atom": 5.2, "centre_eV": -2.25, "lower_mark_eV": -3.4, "upper_mark_eV": -0.2}, "Cl 3p": {"electrons_per_atom": 5.7, "centre_eV": -1.46, "lower_mark_eV": -2.8, "upper_mark_eV": -0.5}}, "shares_within_0.3_eV_of_the_valence_band_top_percent": {"Cl 3p": 65, "Mn 3d": 32, "Ba 5d": 1, "the rest": 2}, "shares_within_0.3_eV_of_the_conduction_band_bottom_percent": {"Cl 3p": 4, "Ba 5d": 4, "the rest": 91}, "shares_of_the_highest_filled_state_percent": {"Cl 3p": 67, "Mn 3d": 32, "the rest": 2}, "shares_of_the_lowest_empty_state_percent": {"Ba 5d": 4, "Cl 3p": 2, "the rest": 94}, "other_spins_edge_below_the_valence_band_top_eV": 0.47, "other_spins_edge_above_the_conduction_band_bottom_eV": 0.32, "top_and_bottom_have_opposite_spins": false}, "ground_state": {"method": "r²SCAN+U+rVV10", "program": "our DFT code", "energy_above_hull_meV_per_atom": 131, "magnetic_order": "ferromagnetic", "kind_of_order_is_decided_in_this_method": false}, "notes_on_the_results": {"notes": ["The highest energy at which K 3p holds most of the states is −11.61 eV, and the next band begins 0.70 eV above that. The highest energy at which Ba 5p holds most of the states is −10.21 eV, and the next band begins 6.75 eV above that.", "The rest of the states lies in shells that aren't named, such as most elements' outer s, or in no orbital, as between the atoms. At the conduction-band bottom it is so large that the named shells are a poor description. Most metals' empty p shells aren't projected on, so their neighbours' counts and shares take in part of that weight.", "The remaining notes are on the crystal's structure and ground state.", "The magnetic order is undecided, since the lowest states are too close to rank with confidence.", "The gap depends on the order: in r²SCAN+U+rVV10 and on the same k-points, another state, with opposed spins and no net moment, has a gap that is 0.22 eV wider."]}, "run_times": {"this_property": ["Our DFT code, r²SCAN+U+rVV10 single point with density of states, 2 runs (16 atoms, 48 k-points, 384-point k-mesh for the density of states, spin-polarised): 67 s to 2.1 min each on 16 vCPUs.", "Of these, the runs added for the analysis of the shells (methods run: r²SCAN+U+rVV10) used 34 vCPU-minutes.", "Of these, the runs added for the analysis of the band edges (methods run: r²SCAN+U+rVV10) used 18 vCPU-minutes.", "A calculation may also rest on runs that weren't added for it."]}}